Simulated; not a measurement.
{"property": "segregation of a dopant, solute or vacancy to a planar fault", "host": "Ir", "host_structure": "fcc", "fault": "intrinsic stacking fault on (1 1 1)", "guest": "P on a site of Ir", "series": ["Guests on sites of Ir at the intrinsic stacking fault on (1 1 1) in fcc Ir"], "definition": "A segregation energy is that of the cell with the guest at a site, less that with it at the reference, 12.2 Å from the fault's middle. A negative one means that the fault binds the guest.", "method": "r²SCAN, with plane waves and PAW, in a fixed periodic cell of 132 sites, in which the faults lie 24 Å apart and the guest 9.4 Å from its images. The learned potential PET-MAD, which knows no charge, relaxed 15 starts, with the guest or its neighbours pushed off each site. r²SCAN relaxed every atom, from each ideal site and from a form off it, keeping each start's symmetry. The plane waves faded out smoothly about a cutoff of 570 eV, with Gaussian smearing of 0.2 eV, and energies are taken to zero width. It was relaxed on 4×4×1 k-points, and its energy is on 7×7×2. The DFT code's search for lower electronic states ran on each final structure, on the coarser mesh, and included magnetic ones. PBEsol and RPBE repeated the main sites as single points on r²SCAN's structures, at 330 and 330 eV. The structures were scaled by 0.996 for PBEsol and 1.011 for RPBE, which brings the pure host to that functional's own volume. There is no spin–orbit coupling, and no vibration or temperature. Neighbours are listed out to 3.32 Å, or to 1.22 times the nearest one's distance if that is more.", "known_errors": "No segregation energy has been checked directly. The changes that they imply in an intrinsic fault's energy missed their check against four measured alloys of Cu and Ag, with 5 to 10% of solute: all fell, as measured, but the median error was 75% (8 mJ/m²), and the three of Cu fell too far. Wider or longer cells, or denser k-meshes, moved the energies of ten substitutional solutes in nonmagnetic elemental metals by 0.005 eV (5%) on average, and at most by 0.02. Larger cells weren't tried in compounds. A search with three times the starts and no symmetry changed one of 13 cases drawn at random, none of them an interstitial, by over 0.01 eV. That was Ni in TiN, by 0.06, which can leave its site in several directions. A metal's expansion is an estimate, corrected by the finer mesh's stress and a guessed stiffness, and can differ by 0.05 Å from its relaxed structure's.", "doubts": ["Some of these results are doubtful; see the notes after them."], "segregation_energy_on_the_site_nearest_the_fault's_middle_eV": {"r2SCAN": -0.355, "PBEsol": -0.33, "RPBE": -0.333}, "agreement": "The methods agree on the sign. They span 0.025, or 7% of their mean size.", "sites": [{"height_ang": -1.12, "segregation_energy_eV": {"r2SCAN": -0.355, "PBEsol": -0.33, "RPBE": -0.333}, "r2SCAN": {"without_the_guest": {"stacking": "hexagonal", "neighbours_ang": "9 Ir at 2.718, 3 Ir at 2.741", "bader_charge_e": -0.02}, "neighbours_ang": "2 Ir at 2.383, 2 Ir at 2.521, 1 Ir at 2.540, 2 Ir at 2.755, 2 Ir at 2.984, 2 Ir at 2.995, 1 Ir at 3.186", "move_off_the_site_ang": 0.47, "bader_charge_e": 0.19, "segregation_on_the_coarser_mesh_eV": -0.328}}, {"height_ang": -3.34, "segregation_energy_eV": {"r2SCAN": -0.166, "PBEsol": -0.148, "RPBE": -0.153}, "r2SCAN": {"without_the_guest": {"stacking": "cubic", "neighbours_ang": "6 Ir at 2.715, 6 Ir at 2.719", "bader_charge_e": 0.02}, "neighbours_ang": "3 Ir at 2.393, 6 Ir at 2.732, 3 Ir at 3.098", "move_off_the_site_ang": 0.44, "bader_charge_e": 0.21, "segregation_on_the_coarser_mesh_eV": -0.102}}, {"height_ang": -5.55, "segregation_energy_eV": {"r2SCAN": 0.034}, "r2SCAN": {"without_the_guest": {"stacking": "cubic", "neighbours_ang": "3 Ir at 2.713, 9 Ir at 2.720", "bader_charge_e": 0.0}, "neighbours_ang": "1 Ir at 2.399, 1 Ir at 2.413, 1 Ir at 2.495, 1 Ir at 2.511, 1 Ir at 2.603, 1 Ir at 2.707, 1 Ir at 2.751, 1 Ir at 2.854, 1 Ir at 2.975, 1 Ir at 2.991, 1 Ir at 3.057, 1 Ir at 3.072", "move_off_the_site_ang": 0.41, "bader_charge_e": 0.16, "segregation_on_the_coarser_mesh_eV": 0.099}}, {"height_ang": -10.0, "segregation_energy_eV": {"r2SCAN": 0.006}, "r2SCAN": {"without_the_guest": {"stacking": "cubic", "neighbours_ang": "12 Ir at 2.719", "bader_charge_e": 0.0}, "neighbours_ang": "2 Ir at 2.417, 2 Ir at 2.482, 1 Ir at 2.658, 2 Ir at 2.729, 1 Ir at 2.812, 2 Ir at 3.002, 2 Ir at 3.049", "move_off_the_site_ang": 0.41, "bader_charge_e": 0.17, "segregation_on_the_coarser_mesh_eV": 0.022}}, {"height_ang": -12.22, "role": "the reference", "stands_at_eV": 0.0, "r2SCAN": {"without_the_guest": {"stacking": "cubic", "neighbours_ang": "12 Ir at 2.719", "bader_charge_e": 0.0}, "neighbours_ang": "1 Ir at 2.425, 1 Ir at 2.430, 2 Ir at 2.470, 1 Ir at 2.692, 1 Ir at 2.721, 1 Ir at 2.736, 1 Ir at 2.778, 1 Ir at 3.010, 1 Ir at 3.016, 1 Ir at 3.031, 1 Ir at 3.036", "move_off_the_site_ang": 0.4, "bader_charge_e": 0.16}}], "change_in_the_fault's_energy_for_each_percent_of_those_sites_mJ_per_m2": {"about": "It's an estimate for dilute guests spread at random, with no segregation. One part sums the energies on the 6 atomic planes of Ir nearest the fault, and is uncertain by about 0.9, from the reference alone. The other is from the clean fault's energies in the DFT code under biaxial strains of ±2%, as each per cent changes the lattice by −0.003%, taken as alike along all axes.", "r2SCAN": -24.3, "its_parts": {"from_the_sites": -24.4, "from_the_lattice": 0.1}}, "relaxation_volume_at_the_reference_from_the_cell's_pressure_r2SCAN_ang3": -0.1, "clean_fault_r2SCAN": {"energy_mJ_per_m2": 437, "expansion_along_the_normal_ang": 0.01, "volume_for_each_site_ang3": 14.22}, "perfect_crystal_r2SCAN": {"space_group": "Fm-3m (225)", "unstrained_cell_to_which_the_indices_refer": {"a_ang": 3.845, "b_ang": 3.845, "c_ang": 3.845, "alpha": 90.0, "beta": 90.0, "gamma": 90.0}, "bulk_modulus_at_fixed_shape_and_sites_GPa": 377}, "structures_r2SCAN": {"about": "The atoms are those nearest the guest, in Å from it, with z along the fault's normal.", "cell_ang": [[8.157, -4.709, 0.0], [0.0, 9.419, 0.0], [0.0, 0.0, 24.431]], "at_a_height_of_-1.12_ang": ["P 0.000 0.000 0.000", "Ir -0.210 -1.492 1.845", "Ir 1.188 0.929 1.845", "Ir 1.128 -2.215 -0.413", "Ir 2.483 0.132 -0.413", "Ir -1.572 0.909 1.776", "Ir -1.588 -2.211 -0.414", "Ir 1.122 2.483 -0.414", "Ir -2.951 0.123 -0.418", "Ir -1.581 2.495 -0.418", "Ir -0.227 -1.429 -2.622", "Ir 1.125 0.913 -2.622", "Ir -1.582 0.915 -2.610", "Ir 2.516 -1.452 1.853", "Ir -2.928 -1.442 1.835", "Ir -0.214 3.258 1.835", "Ir 2.481 -1.431 -2.618", "Ir -0.211 0.123 4.068", "Ir -2.925 -1.427 -2.612", "Ir -0.226 3.248 -2.612", "Ir 1.156 -3.807 1.850", "Ir 3.876 0.904 1.850", "Ir 3.863 -2.229 -0.402", "Ir -1.567 -3.804 1.848", "Ir -0.205 -4.579 -0.403", "Ir 3.864 2.469 -0.403", "Ir 1.135 -3.795 -2.617", "Ir 3.855 0.917 -2.617", "Ir -2.928 3.259 1.846", "Ir 1.157 -2.231 4.067"], "at_the_reference": ["P 0.000 0.000 0.000", "Ir -1.054 -2.174 0.206", "Ir -2.414 0.185 0.206", "Ir 0.306 -1.388 -2.018", "Ir -1.054 0.968 -2.016", "Ir -1.030 -0.587 2.417", "Ir 1.662 -2.144 0.216", "Ir -1.033 2.524 0.216", "Ir 1.667 0.969 -2.000", "Ir 1.672 -0.596 2.431", "Ir 0.314 1.757 2.430", "Ir 3.019 0.184 0.209", "Ir 1.662 2.532 0.209", "Ir -2.428 -1.395 -2.025", "Ir 0.312 -2.945 2.423", "Ir -2.401 1.753 2.422", "Ir 3.017 -1.381 -2.003", "Ir 0.307 3.313 -2.003", "Ir 3.013 1.747 2.414", "Ir -3.785 -2.179 0.203", "Ir -1.060 -3.754 -2.020", "Ir -3.787 0.968 -2.020", "Ir -1.061 -0.607 -4.244", "Ir -2.417 -2.957 2.420", "Ir -3.775 -0.604 2.420", "Ir 0.281 -4.529 0.205", "Ir -3.788 2.518 0.205", "Ir 1.654 -3.745 -2.018", "Ir -2.422 3.314 -2.018", "Ir 1.655 -0.609 -4.235"]}, "notes_on_the_results": {"doubts": ["The guest lies 0.4 Å off its site at the reference, and not every direction was tried at each site. "]}, "run_times": ["r²SCAN relaxation of the perfect crystal, in the DFT code (1 atoms): 14 s on 8 vCPUs (AMD EPYC).", "r²SCAN relaxation of a fault, with single points of it and of the perfect crystal, in the DFT code, in which at least one calculation stopped for want of memory (11 atoms): 489 s on 16 vCPUs (AMD EPYC).", "a search of a guest's sites and forms on the learned potential PET-MAD (132 atoms): 138 s on 16 vCPUs (AMD EPYC).", "r²SCAN runs of the wide cell without a guest, in the DFT code, 2 runs (132 atoms): 146 to 470 s each on 16 vCPUs (AMD EPYC).", "r²SCAN relaxation and single point of a guest at one site, in the DFT code, 6 runs (132 atoms): 2,964 to 3,748 s each on 16 vCPUs (AMD EPYC, Intel Xeon).", "r²SCAN relaxation and single point of a guest at one site, in the DFT code, 4 runs (132 atoms): 1,790 to 2,078 s each on 32 vCPUs (AMD EPYC).", "PBEsol search for the perfect crystal's volume, in the DFT code (1 atoms): 5 s on 8 vCPUs (AMD EPYC).", "PBEsol single points on r²SCAN's structures, in the DFT code, 3 runs (132 atoms): 736 to 892 s each on 16 vCPUs (AMD EPYC, Intel Xeon).", "RPBE search for the perfect crystal's volume, in the DFT code (1 atoms): 4 s on 8 vCPUs (AMD EPYC).", "RPBE single points on r²SCAN's structures, in the DFT code, 3 runs (132 atoms): 883 to 1,154 s each on 16 vCPUs (AMD EPYC, Intel Xeon)."]}